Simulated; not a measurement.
{"formula": "Ag2PtIn", "space_group": "P4/mmm", "property": "optical response and colour of a metal", "method": {"name": "r²SCAN", "program": "dft", "known_error": "In our tests on 21 metals, its reflectance near 633 nm missed the measured one by 4 percentage points in the median, but by 19 to 28 in copper, TiN and AuAl₂, and in an earlier test by 38 in VN."}, "notes": ["The spectrum is that of independent particles, without local fields or spin–orbit coupling. The free electrons' damping isn't calculated, but taken as 0.1 eV. The transitions between bands are smeared by 0.1 eV, and their lifetimes, which would smooth peaks and dips, are left out.", "A reflectance is a flat surface's at normal incidence, and the colour is that of its mirror reflection in daylight. They and ε are means over polarisations. The film is free-standing and has that mean ε, and the sunlight is AM1.5G. The sphere is far smaller than the wavelength, and a value for a range is a mean over photon energy.", "r²SCAN puts the filled d bands of Ag too high, so any transitions from them begin too low, in a true metal by some tenths of an eV.", "The lowest plasmon is taken as the first energy at which ε₁ rises through zero with an ε₂ under 2, or under 5 if that zero is sharp."], "structure": {"cell": {"a": 3.99, "c": 4.38}, "sites": [["Ag", "2e", 0, 0.5, 0.5], ["Pt", "1a", 0, 0, 0], ["In", "1c", 0.5, 0.5, 0]], "relaxed_in": "r²SCAN", "starting_structure": "a calculated one from the Alexandria database"}, "values": {"unscreened_plasma_energy_of_free_electrons_eV": 7.21, "least_unscreened_plasma_energy_over_polarisations_eV": 6.38, "polarisation_of_plasmon_and_onset": "across c", "lowest_plasmon_eV": null, "interband_onset_eV": null, "reflectance_percent": {"450 nm": 49, "550 nm": 54, "633 nm": 61, "650 nm": 64}, "permittivity_at_633_nm": {"ε1": -6.4, "ε2": 9.0}, "interband_ε2": {"0.5 eV": 93, "0.75 eV": 35, "1 eV": 16, "1.25 eV": 10, "1.5 eV": 7.7, "2 eV": 8.8, "3 eV": 9.4, "5 eV": 5.0}, "plasmonic_quality_−ε1/ε2_at_633_nm": 0.71, "colour_CIELAB": {"L*": 79, "a*": 2, "b*": 6, "C*": 6}, "sunlight_absorbed_by_an_opaque_piece_percent": 28, "daylight_through_a_10_nm_film_percent": 37, "width_of_hyperbolic_range_eV": 0.0, "absorption_of_a_small_sphere_in_water_um2_per_um3": {"400 to 700 nm": 25, "700 to 1350 nm": 3.6}, "mean_interband_ε2_from_800_to_2500_nm": 27}, "ground_state": {"method": "r²SCAN", "program": "dft", "energy_above_hull_meV_per_atom": 96, "magnetic_order": "none"}, "notes_on_the_results": {"notes": ["The free electrons' plasma energy is 7.21 eV (7.6 across c and 6.4 along c). The plasmon is given for light polarised across c, where the crystal conducts best. That polarisation's ε₁ first rises through zero at 7.84 eV, but with an ε₂ of 2.9 that is too damped to count as a plasmon. With such a loss a zero counts only if its width is under a fifth of its energy, and this one's width is more than that energy. That polarisation has no plasmon up to 24 eV.", "Up to 8 eV, the mean ε₂ of the transitions between bands has local peaks of 95 at 0.5 eV and 10 at 2.3 eV. For light polarised across c, the ε₂ of the transitions between bands is already over 1 at 0.3 eV, the lowest energy that is looked at, so no onset is given.", "At 633 nm, by axis, ε is −8.2 + 7.8i across c and −2.6 + 11i along c. Depending on the polarisation, it reflects 66% across c and 50% along c, a contrast of 17 points by the unrounded values.", "The absorption of a small sphere of it in water has no strong, clear peak between 0.5 and 5 eV, but rises to 83 μm² per μm³ by 5 eV. The sphere's plasmon needs ε₁ near −3.5 and a small ε₂.", "From 5.37 eV to 6.52 eV, ε₁ is negative for one polarisation and positive for another, and that is the widest of several such stretches. But to count as hyperbolic it has to be larger in size than ε₂ in both, and no such range is 0.05 eV wide. Within that stretch it comes nearest at 6.16 eV, where ε is −0.88 + 3.9i across c and 0.79 + 4.8i along c."]}, "run_times": {"this_property": ["r²SCAN single point with independent-particle optics (4 atoms, 810 k-points, 405-point k-mesh for the optics, 63 bands, k·p interpolation between the k-points): 56 s on 4 vCPUs (Intel Xeon)."]}}